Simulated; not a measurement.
{"formula": "Cs2Y2PuS6", "space_group": "C2/m", "property": "orbital make-up of the electronic states", "method": {"name": "r²SCAN+rVV10, with Löwdin's projections of the states", "program": "our DFT code", "known_error": "In our tests on 61 crystals, our DFT code and VASP agreed within 0.05 eV on a centre and 1 point on a share nine times in ten, but another choice of orbitals often changes a share by 10 to 60% of itself, and typically moves a centre by 0.1 eV, or by 0.3 for an early metal's d and 0.7 for a metal's p."}, "notes": ["Our DFT code projects the states on free atoms' orbitals, made orthogonal by Löwdin's method, and our own script averages over energy, so counts and shares are approximate.", "A shell's centre is the mean energy of the middle 80% of its filled states, over all its element's atoms, and its marks are the means around their 10% and 90% points. Its count includes its share of the bonds, so a formally empty shell has one too.", "Energies are from the valence-band top, and states are counted down to −12 eV, or −17 for Cs 5p, Y 4d, Pu 6d and S 3p. A shell may have gaps between its marks, so its centre is a mean and needn't be a level. Weight in a distant band can pull a mark far out, and the centre too.", "In reality the 5f states of Pu are much changed by spin–orbit coupling and by correlation, which are left out, so their figures are only a rough guide.", "The shares of the highest filled and the lowest empty state are means over any states that are degenerate with them. Those within 0.3 eV can differ, since a flatter band nearby can outweigh that state.", "The rest of the states lies in shells that aren't named, such as most elements' outer s, or in no orbital, as between the atoms. Most metals' empty p shells aren't projected on, so their neighbours' counts and shares take in part of that weight.", "The empty d shell of Cs isn't projected on, so the other atoms' shares take in part of that weight.", "The d shells of Y and Pu are wide enough to take in part of the neighbours' states, so their weight in the filled states can be too high.", "These states are calculated without spin–orbit coupling, which would split Cs 5p.", "The remaining notes are on the crystal's structure and ground state.", "A partly filled 5f shell has several states in r²SCAN, and a calculation can end in one that is up to 0.1 eV per atom above the lowest, with another gap and another ranking of the magnetic orders.", "r²SCAN puts the filled 5f levels of plutonium too high and the empty ones too low, so the real gap may be much wider than r²SCAN's.", "r²SCAN+rVV10 can choose the wrong magnetic order, or give one to a crystal that really has none."], "caution": "The crystal's structure or ground state is in some doubt; see the notes after the results.", "values": {"filled_shells": {"Cs 5p": {"electrons_per_atom": 6.0, "centre_eV": -8.0, "lower_mark_eV": -8.5, "upper_mark_eV": -7.7}, "Y 4d": {"electrons_per_atom": 1.7, "centre_eV": null, "lower_mark_eV": null, "upper_mark_eV": -1.2}, "Pu 6d": {"electrons_per_atom": 2.4, "centre_eV": null, "lower_mark_eV": null, "upper_mark_eV": -1.7}, "Pu 5f": {"electrons_per_atom": 5.0, "centre_eV": -1.17, "lower_mark_eV": -2.1, "upper_mark_eV": -0.3}, "S 3p": {"electrons_per_atom": 4.8, "centre_eV": -1.73, "lower_mark_eV": -2.8, "upper_mark_eV": -0.7}}, "shares_within_0.3_eV_of_the_valence_band_top_percent": {"Pu 5f": 50, "S 3p": 44, "Y 4d": 3, "the rest": 3}, "shares_within_0.3_eV_of_the_conduction_band_bottom_percent": {"Pu 5f": 81, "S 3p": 13, "Y 4d": 4, "the rest": 2}, "shares_of_the_highest_filled_state_percent": {"S 3p": 49, "Pu 5f": 48, "Y 4d": 1, "the rest": 2}, "shares_of_the_lowest_empty_state_percent": {"Pu 5f": 86, "S 3p": 9, "Y 4d": 3, "the rest": 2}}, "structure": {"cell": {"a": 6.93, "b": 12.049, "c": 8.497, "beta": 106.26}, "sites": [["Cs", "4g", 0, 0.1685, 0], ["Y", "4h", 0, 0.3335, 0.5], ["Pu", "2c", 0, 0, 0.5], ["S", "4i", 0.2663, 0, 0.3216], ["S", "8j", 0.2238, 0.1647, 0.6783]], "relaxed_in": "r²SCAN+rVV10", "starting_structure": "a calculated one from the Alexandria database"}, "ground_state": {"method": "r²SCAN+rVV10", "program": "our DFT code", "energy_above_hull_meV_per_atom": 8, "magnetic_order": "antiferromagnetic"}, "notes_on_the_results": {"notes": ["Part of Y 4d lies far down, among the s bands, which pull its lower mark down to −11.3 eV, and can pull its centre too, which comes out at −3.00 eV, so neither is given as a value.", "Part of Pu 6d lies far down, among the s bands, which pull its lower mark down to −11.6 eV, and can pull its centre too, which comes out at −4.27 eV, so neither is given as a value.", "The highest energy at which Cs 5p holds most of the states is −7.63 eV, and the next band begins 4.20 eV above that.", "The remaining notes are on the crystal's structure and ground state.", "The ground state's moments on plutonium are the spins alone, without the orbital moments that spin–orbit coupling brings. The real moments on plutonium, and their order, may be quite different, or they may vanish.", "In its magnetic order, a distortion strains the crystal by up to 0.4% and shifts atoms by up to 0.01 Å, which is averaged out in the structure that is given."]}, "run_times": {"this_property": ["Our DFT code, r²SCAN+rVV10 single point with density of states (22 atoms, 60 k-points, 280-point k-mesh for the density of states, spin-polarised): 9.9 min on 16 vCPUs (Intel Xeon)."]}}